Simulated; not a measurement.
{"formula": "Ba5Ga5Bi", "space_group": "P-6m2", "property": "optical response and colour of a metal", "method": {"name": "r²SCAN", "program": "dft", "known_error": "In our tests on 21 metals, its reflectance near 633 nm missed the measured one by 4 percentage points in the median, but by 19 to 28 in copper, TiN and AuAl₂, and in an earlier test by 38 in VN."}, "notes": ["The spectrum is that of independent particles, without local fields or spin–orbit coupling. The free electrons' damping isn't calculated, but taken as 0.1 eV. The transitions between bands are smeared by 0.1 eV, and their lifetimes, which would smooth peaks and dips, are left out.", "A reflectance is a flat surface's at normal incidence, and the colour is that of its mirror reflection in daylight. They and ε are means over polarisations. The film is free-standing and has that mean ε, and the sunlight is AM1.5G. The sphere is far smaller than the wavelength, and a value for a range is a mean over photon energy. The dip is the lowest clear local minimum from 390 to 750 nm, and its place is only rough."], "caution": "Some of these results are doubtful; see the notes after them.", "structure": {"cell": {"a": 6.024, "c": 11.002}, "sites": [["Ba", "1a", 0, 0, 0], ["Ba", "2h", "1/3", "2/3", 0.33], ["Ba", "2i", "2/3", "1/3", 0.2218], ["Ga", "2g", 0, 0, 0.3271], ["Ga", "3k", 0.8187, 0.1813, 0.5], ["Bi", "1c", "1/3", "2/3", 0]], "relaxed_in": "r²SCAN", "starting_structure": "a calculated one, made by putting other elements into a structure from the Materials Project or the Crystallography Open Database and relaxing it with the learned potential PET-OMat"}, "values": {"unscreened_plasma_energy_of_free_electrons_eV": null, "polarisation_of_plasmon_and_onset": "none, as they are those of the mean ε", "lowest_plasmon_eV": null, "interband_onset_eV": null, "reflectance_percent": {"450 nm": 49, "550 nm": 47, "633 nm": 52, "650 nm": 53}, "permittivity_at_633_nm": {"ε1": 0.59, "ε2": 18}, "dip_in_reflectance": {"wavelength_nm": 520, "reflectance_percent": 46}, "interband_ε2": {"0.5 eV": 18, "0.75 eV": 11, "1 eV": 22, "1.25 eV": 28, "1.5 eV": 29, "2 eV": 17, "3 eV": 14, "5 eV": 4.5}, "colour_CIELAB": {"L*": 74, "a*": 3, "b*": -1, "C*": 4}, "sunlight_absorbed_by_an_opaque_piece_percent": 49, "daylight_through_a_10_nm_film_percent": 28, "width_of_hyperbolic_range_eV": 0.0, "absorption_of_a_small_sphere_in_water_um2_per_um3": {"400 to 700 nm": 15, "700 to 1350 nm": 3.8}, "mean_interband_ε2_from_800_to_2500_nm": 21}, "ground_state": {"method": "r²SCAN", "program": "dft", "energy_above_hull_meV_per_atom": 16, "magnetic_order": "none"}, "notes_on_the_results": {"notes": ["In this method it is a semimetal, whose few free carriers depend on how the Fermi level is smeared. Their plasma energy comes out about 1.3 eV (1.4 across c and 1.1 along c), which is too rough to count as a value, and the plasmon gets none either.", "Up to 8 eV, the mean ε₂ of the transitions between bands has a local peak of 28 at 1.4 eV. It is already over 1 at 0.3 eV, the lowest energy that is looked at, so no onset is given.", "At 633 nm, by axis, ε is −1.1 + 20i across c and 4.0 + 15i along c. Depending on the polarisation, it reflects 55% across c and 46% along c, a contrast of 9 points.", "The absorption of a small sphere of it in water has no strong, clear peak between 0.5 and 5 eV, but rises to 115 μm² per μm³ by 5 eV. The sphere's plasmon needs ε₁ near −3.5 and a small ε₂.", "From 2.93 eV to 3.36 eV, ε₁ is negative for one polarisation and positive for another, and that is the widest of several such stretches. But to count as hyperbolic it has to be larger in size than ε₂ in both, and no such range is 0.05 eV wide. Within that stretch it comes nearest at 3.25 eV, where ε is −1.9 + 14i across c and 2.3 + 16i along c."]}, "run_times": {"this_property": ["r²SCAN single point with independent-particle optics (11 atoms, 196 k-points, 185 bands, k·p interpolation between the k-points): 2.2 min on 4 vCPUs (AMD EPYC)."]}}